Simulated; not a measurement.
{"series": "O in place of Sb at the dislocations of AlSb", "what_changes": "the dislocation", "about": "These values are gathered from the members' own records, and the series may have further members that aren't given here. A pair of members is compared in the methods that have both. The methods disagree on it if two put it in opposite orders, each by more than any stated margin, and it's otherwise too close to tell if one is within that margin. Signs are counted likewise. A percentage is null where the mean size is within the margin. Agreement between methods doesn't show that they're right.", "quantities": [{"quantity": "the binding energy at the best place found, with the Fermi level at mid-gap unless a note says otherwise, in eV (positive for attraction)", "methods_and_checks": ["Plane-wave PAW DFT, on periodic arrays of dislocations 1 to 4 nm apart. r²SCAN relaxed the structures, and the other methods are single points. This kind of calculation missed its small check against measurements. In Si, r²SCAN binds neutral O 44% and neutral B 90% more strongly than measured, and neutral Au 53% more weakly, though measurements average over sites. A weaker check of sites, mostly against images of nitride alloys, passed with 9 of 10: in eight cases in GaN, AlN and diamond (four from one experiment) r²SCAN puts the solute on the observed side of the core, as its size alone would, and in GaN it picks the dislocation that gathers more Al, but not the one that gathers more Mg. Binding energies in other hosts, and the charge levels, are unchecked."], "members": [{"member": "30° Shockley partial (Al core)", "note": "Its charge is +1 at the core and −1 in the perfect crystal. Its record lists doubts.", "r²SCAN": 0.83, "HSE06": 1.02, "dielectric-dependent r²SCAN hybrid": 0.96}, {"member": "30° Shockley partial (Sb core)", "note": "Its charge is −1 at the core and −1 in the perfect crystal. Its record lists doubts.", "r²SCAN": 1.95, "HSE06": 1.94, "dielectric-dependent r²SCAN hybrid": 2.01}, {"member": "90° Shockley partial (Al core; double period)", "note": "Its charge is +1 at the core and −1 in the perfect crystal. Its record lists doubts.", "r²SCAN": 0.9, "HSE06": 1.04, "dielectric-dependent r²SCAN hybrid": 1.02}, {"member": "90° Shockley partial (Sb core; double period)", "note": "Its charge is −1 at the core and +1 in the perfect crystal. Its Fermi level is 40% of the way up the gap. Its record lists doubts.", "r²SCAN": 2.55, "HSE06": 2.36, "dielectric-dependent r²SCAN hybrid": 2.48}], "agreement": {"margin": 0.03, "all methods": {"on_each_member's_sign": {"agree": 4, "disagree": 0}, "on_each_pair's_order": {"agree": 5, "disagree": 0, "too_close_to_tell": 1}}, "HSE06 against r²SCAN": {"on_each_member's_sign": {"agree": 4, "disagree": 0}, "on_each_pair's_order": {"agree": 5, "disagree": 0, "too_close_to_tell": 1}, "mean_difference": 0.0325, "mean_absolute_difference_as_percent_of_the_mean_size": 8.5, "mean_absolute_difference_in_changes_between_members_as_percent_of_their_mean_size": 20.8}, "dielectric-dependent r²SCAN hybrid against r²SCAN": {"on_each_member's_sign": {"agree": 4, "disagree": 0}, "on_each_pair's_order": {"agree": 6, "disagree": 0}, "mean_difference": 0.06, "mean_absolute_difference_as_percent_of_the_mean_size": 6.1, "mean_absolute_difference_in_changes_between_members_as_percent_of_their_mean_size": 10.6}}}]}